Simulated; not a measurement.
{"formula": "CaSb10O10S6", "space_group": "C2/c", "property": "point defect", "of": {"defect": "Eu on Ca's site"}, "method": {"name": "HSE06 supercell at one k-point, with the atoms held where r²SCAN left them after a search in PBEsol, and corrected for its size", "program": "VASP 6.6.1, with our DFT code for the band gap and the permittivities, and pydefect 0.10.1 for the correction", "known_error": "Levels of a 4f shell weren't checked against measurement, but in r²SCAN Eu's lay 1.1 and 2.9 eV nearer the valence band, in two crystals, than an empirical model of spectra puts them."}, "notes": ["Charges from +1 to −1 were calculated, in a supercell of 108 atoms whose images lie 11.4 Å apart. There, at one mean-value k-point, away from Γ, VASP relaxed ten defect structures with PBEsol, and then, with r²SCAN, the best at each charge that the defect held. A relaxation stops, often at its first step in the second functional, once it is predicted to gain under 4 meV more in the first or 8 meV in the second, and that gain is counted. One that runs out of steps may have up to 50 meV left. The size correction (after Kumagai and Oba) uses a static permittivity taken as 15 to 26 by axis. In our DFT code's perturbation theory with r²SCAN a polar vibration is too near zero in frequency to fix the permittivity, and that vibration is taken as real and very soft.", "Each charge's spin was set by Hund's rule.", "The remaining notes are on the crystal's structure and ground state.", "The gap in r²SCAN is typically 20 to 30% too narrow, by our tests."], "caution": "Some of these results are doubtful; see the notes after them.", "values": {"stable_charges": null, "transition_levels": null}, "structure": {"cell": {"a": 25.599, "b": 5.721, "c": 17.142, "beta": 117.58}, "sites": [["Ca", "4e", 0, 0.0513, 0.25], ["Sb", "8f", 0.0484, 0.4932, 0.9096], ["Sb", "8f", 0.0601, 0.056, 0.0836], ["Sb", "8f", 0.097, 0.3885, 0.7501], ["Sb", "8f", 0.1638, 0.1131, 0.4503], ["Sb", "8f", 0.2261, 0.4095, 0.1324], ["O", "8f", 0.0242, 0.1698, 0.4815], ["O", "8f", 0.0298, 0.3844, 0.1796], ["O", "8f", 0.0438, 0.1439, 0.6637], ["O", "8f", 0.0615, 0.2808, 0.8251], ["O", "8f", 0.0824, 0.2451, 0.3717], ["S", "8f", 0.1723, 0.0722, 0.3119], ["S", "8f", 0.1751, 0.2533, 0.6417], ["S", "8f", 0.2043, 0.4836, 0.9742]], "relaxed_in": "r²SCAN", "starting_structure": "a measured one from the Crystallography Open Database"}, "ground_state": {"method": "r²SCAN", "program": "our DFT code", "energy_above_hull_meV_per_atom": 0, "magnetic_order": "none"}, "notes_on_the_results": {"notes": ["The perfect crystal gains by a distortion that a defect or a carrier set off in another calculation, so it is probably unstable at 0 K, and these numbers are for the undistorted form.", "VASP then ran HSE06 on three of the defect's structures and on the perfect cell, with the atoms held. Those are the states that were stable in r²SCAN or might become so, with any other spin that lay lowest in PBEsol but that neither of the two could hold, and the hybrid hasn't tested any other charge. The valence-band top is the perfect cell's highest level, moved by r²SCAN's step from its k-point to the true top, and the gap of 2.5 eV is HSE06's by our DFT code. These values leave out spin–orbit coupling, which narrows the ground state's gap by 0.04 eV.", "Its levels in HSE06 aren't settled, since not every run finished soundly.", "Counting from the valence-band top, the study from r²SCAN's energies, in the same gap, has (+1/0) at 1.27 eV; (0/−1) at 2.13 eV.", "These further numbers aren't settled. HSE06 has only a state at a charge of −1, and so no level."]}, "run_times": {"this_property": ["Our DFT code, HSE06 single point with band energies (54 atoms, 5 k-points, bands at 4 k-points): 12 min on 32 vCPUs (AMD EPYC).", "Our DFT code, r²SCAN single point with band energies (54 atoms, 24 k-points, bands at 4 k-points): 27 s on 16 vCPUs (AMD EPYC).", "Our DFT code, r²SCAN DFPT Γ-point phonons, permittivity and Born charges with their ground state (54 atoms, 24 k-points, further k-points of its own for the field's response): 15 min on 16 vCPUs (AMD EPYC).", "Our DFT code, r²SCAN DFPT Γ-point phonons with their ground state (54 atoms, 60 k-points): 40 min on 16 vCPUs (AMD EPYC).", "pydefect, finite-size charge corrections, 11 runs: 2 to 3 s each on 4 vCPUs (AMD EPYC), summing to 30 s.", "Its runs, timed or not, include those on the perfect crystal, and the semilocal search for the defect's structures."]}}